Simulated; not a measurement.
{"formula": "YPd4Pt", "space_group": "C2/m", "property": "plasma frequency and Fermi velocity", "method": {"name": "r²SCAN", "program": "The DFT code and BoltzTraP2 26.3.1", "known_error": "In our tests on 28 metals, its plasma frequencies missed the measured ones by 13% in the median and were mostly too high, most of all in the magnets Fe and FeSn, at 1.7 and 2.6 times the measured."}, "notes": ["BoltzTraP2 interpolated the bands from 1567 irreducible k-points. The sums over the Fermi surface are at 300 K, without spin–orbit coupling. The plasma frequency is Drude's, unscreened. All electrons are taken to have one mean free path λ, which isn't calculated. Correlations that make electrons heavier are left out."], "structure": {"cell": {"a": 4.931, "b": 8.674, "c": 4.874, "beta": 108.37}, "sites": [["Y", "2a", 0, 0, 0], ["Pd", "4g", 0, 0.3363, 0], ["Pd", "4h", 0, 0.1752, 0.5], ["Pt", "2d", 0, 0.5, 0.5]], "relaxed_in": "r²SCAN", "starting_structure": "a calculated one from the Alexandria database"}, "values": {"plasma_frequency_eV": 4.43, "rms_fermi_velocity_1e5_m_per_s": 5.63, "resistivity_times_mean_free_path_1e-16_ohm_m2": 15.3, "lowest_plasma_frequency_eV": 3.78, "highest_plasma_frequency_eV": 4.89, "resistivity_times_mean_free_path_along_best_axis_1e-16_ohm_m2": 13.0, "resistivity_times_mean_free_path_along_worst_axis_1e-16_ohm_m2": 18.5}, "ground_state": {"method": "r²SCAN", "program": "dft", "energy_above_hull_meV_per_atom": 30, "magnetic_order": "none"}, "notes_on_the_results": {"notes": ["The plasma frequency is 4.89 eV along b, 4.54 at 2° from a and 3.78 at 2° from the normal to the ab plane, with a root mean square of 4.43. On their own k-mesh, these sums have 0.39 states per eV and atom at the Fermi level.", "The resistivity times λ is 13.0 × 10⁻¹⁶ Ω m² along b, 15.3 at 12° from a and 18.5 at 12° from the normal to the ab plane, with a harmonic mean of 15.3."]}, "run_times": {"this_property": ["r²SCAN single point with band energies, 6 runs (6 atoms, 8×8×8 k-mesh): from 7 s (bands at 644 k-points) to 13 s (bands at 784 k-points) on 16 vCPUs (AMD EPYC), summing to 59 s.", "BoltzTraP2, band interpolation and Boltzmann transport, 3 runs (6 atoms): from 8 s (5 bands, 222 irreducible k-points) to 16 s (6 bands, 1,567 irreducible k-points) on 4 vCPUs (Intel Xeon), summing to 32 s.", "Together these used 18 vCPU-minutes."]}}